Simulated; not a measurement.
{"formula": "SrAlF5", "space_group": "P2_1/c", "property": "point defect", "of": {"defect": "S on F's site", "site": ["F", "4e", 0.2226, 0.611, 0.8489]}, "method": {"name": "r²SCAN supercell at one k-point, searched from several starting structures in PBEsol, relaxed in VASP, given its energies by single points in our DFT code, corrected for its size, and set against HSE06's band edges", "program": "VASP 6.6.1 for the supercells' structures, with our DFT code for their energies, our DFT code for the band edges and the permittivity, and pydefect 0.10.1 for the correction", "known_error": "Twenty-four acceptors' levels were 0.26 eV from measured ones on average, and mostly too deep; formation energies were 0.5 eV off for Schottky and Frenkel pairs, nearly all in halides, and a like calculation of neutral oxygen vacancies was 0.8 eV off. All those tests but the oxygen vacancies' had VASP's energies for the supercells, and not our DFT code's. The cells weren't relaxed again in our DFT code, which would usually change the energies only slightly. A capture's relaxation and emission peak are more sensitive to that."}, "notes": ["The remaining notes are on the crystal's structure and ground state.", "The gap of a halide in r²SCAN is typically 25 to 35% too narrow, by our tests."], "values": {"host_band_gap_eV": 9.82, "stable_charges": [3, 2, 1, 0, -1], "further_charges_may_be_stable": true, "transition_levels": [{"charges": "+3/+2", "above_valence_band_eV": 1.98, "below_conduction_band_eV": 7.84}, {"charges": "+2/+1", "above_valence_band_eV": 2.9, "below_conduction_band_eV": 6.92}, {"charges": "+1/0", "above_valence_band_eV": 3.89, "below_conduction_band_eV": 5.93}, {"charges": "0/-1", "above_valence_band_eV": 5.34, "below_conduction_band_eV": 4.47}], "formation_energy_with_fermi_level_at_valence_band_top_eV": {"+3": null, "+2": -4.02, "+1": null, "0": 2.77, "-1": 8.11}, "formation_energy_with_fermi_level_in_mid_gap_eV": 2.77, "growth_for_these_energies": {"favours_the_defect": "most", "chemical_potentials_from_elements_at_0_K_eV": {"S": 0.0, "F": -3.99}, "in_equilibrium_with": ["elemental S", "solid AlF₃ from the Materials Project", "solid SrS from the Materials Project"]}, "unpaired_electrons": {"+3": null, "+2": 1, "+1": null, "0": 1, "-1": 0}, "capture_of_a_carrier": {"charge_before": -1, "captures": "hole", "zero_phonon_line_eV": 5.34, "relaxation_energy_eV": 1.53, "mean_phonon_energy_meV": 50, "huang_rhys_factor": 30.3, "classical_barrier_to_nonradiative_capture_eV": 2.38, "emission_peak_if_radiative_eV": 3.82, "emission_width_at_300_K_eV": 0.75}}, "structure": {"cell": {"a": 8.93, "b": 7.446, "c": 13.425, "beta": 127.51}, "sites": [["Sr", "4e", 0.1752, 0.2183, 0.3595], ["Sr", "4e", 0.2642, 0.7202, 0.5395], ["Al", "4e", 0.2961, 0.206, 0.6641], ["Al", "4e", 0.3052, 0.6962, 0.3133], ["F", "4e", 0.0747, 0.2142, 0.6367], ["F", "4e", 0.1179, 0.7303, 0.1507], ["F", "4e", 0.1517, 0.5616, 0.3314], ["F", "4e", 0.2226, 0.611, 0.8489], ["F", "4e", 0.2295, 0.0511, 0.5428], ["F", "4e", 0.2392, 0.1111, 0.0604], ["F", "4e", 0.3704, 0.0122, 0.7757], ["F", "4e", 0.3978, 0.1628, 0.3023], ["F", "4e", 0.458, 0.6901, 0.7865], ["F", "4e", 0.4906, 0.6811, 0.4766]], "relaxed_in": "r²SCAN", "starting_structure": "a measured one from the Crystallography Open Database"}, "ground_state": {"method": "r²SCAN", "program": "our DFT code", "energy_above_hull_meV_per_atom": 0, "magnetic_order": "none"}, "notes_on_the_results": {"notes": ["Charges from +3 to −1 were calculated, in a supercell of 112 atoms whose images lie 11.6 Å apart. There, at one mean-value k-point, away from Γ, VASP relaxed 18 defect structures with PBEsol, and then, with r²SCAN, the best at each charge that the defect held. A relaxation stops, often at its first step in the second functional, once it is predicted to gain under 4 meV more in the first or 8 meV in the second, and that gain is counted. One that runs out of steps may have up to 50 meV left. The size correction (after Kumagai and Oba) uses a static permittivity of 6.6 to 7.2 by axis. Of three sites it is on the one that is lowest at a charge of −1, by 0.05 and 0.15 eV in PBEsol. Its other charges were started only there, and on another site its levels may differ. Of the ten sites that F has, only three were calculated.", "Aligned by the mean electrostatic potential, HSE06's valence-band top lies 1.12 eV below r²SCAN's, and its conduction-band bottom 0.26 eV above r²SCAN's, whose gap is 8.44 eV with the supercell's settings. Unless it is said below, a deep level stays put while those edges move, so its depth changes by that edge's shift.", "The formation energies and levels are from single points in our DFT code with r²SCAN, at the same k-point, on the structures that VASP relaxed: the perfect cell's and the defect's at charges of +3, +2, +1, 0 and −1. The elements' energies are our DFT code's too, as the chemical potentials are. The structures, the spins, the orbitals that decide which states count and the relaxation that follows a capture are VASP's. So are r²SCAN's own gap and band edges above, and the energy by which the perfect crystal traps a carrier, which therefore compares only roughly with the energies here.", "At a charge of −1, it has 1 Al at 2.19 Å and 3 Sr at 2.75 to 3.10 Å, where F had 1 Al at 1.81 Å and 2 Sr at 2.51 to 2.67 Å, and lies 1.2 Å off the site, and one F atom has moved 1.0 Å away from the defect's site. At a charge of 0, with one unpaired electron and 81% of the atoms' spin on one S, it has 1 Al at 2.31 Å, 2 F at 2.52 to 2.77 Å and 2 Sr at 2.80 to 2.98 Å, where F had 1 Al at 1.81 Å, 1 F at 2.46 Å and 2 Sr at 2.51 to 2.67 Å, and lies 1.2 Å off the site. At a charge of +1, it has 1 F at 1.77 Å, where F had 1 Al at 1.81 Å and 2 Sr at 2.51 to 2.67 Å (of which 2 Sr are now 2.92 to 3.37 Å away and 1 Al is now 2.35 Å away), and lies 1.4 Å off the site. At a charge of +2, with one unpaired electron and 69% of the atoms' spin on one S, it has 1 F at 1.68 Å, where F had 1 Al at 1.81 Å and 2 Sr at 2.51 to 2.67 Å (of which 2 Sr are now 3.03 to 3.50 Å away and 1 Al is now 2.62 Å away), and lies 1.6 Å off the site. At a charge of +3, it has 3 F at 1.70 to 1.91 Å, where F had 1 Al at 1.81 Å and 2 Sr at 2.51 to 2.67 Å (of which 2 Sr are now 2.83 to 4.55 Å away and 1 Al is now 3.16 Å away), and lies 1.9 Å off the site, and one F atom has moved 1.4 Å towards the defect's site.", "At a charge of −1 the defect can capture a hole from the valence-band top, which frees 5.34 eV. The atoms then move, by 4.2 amu^½ Å in mass-weighted distance, and give 1.53 eV to phonons, so the emission peaks at 3.82 eV. Of that relaxation, 0.58 eV is the correction for the cell's size, mostly for the ions' polarisation beyond it. The motion and its forces are only those within the cell. By the forces that set off that motion, the phonons' mean energy is 50 meV, and so the Huang–Rhys factor is 30. That makes the band 0.65 eV wide at half its height in the cold, and 0.75 eV at 300 K. The two states' parabolas cross 2.4 eV up, which is the classical barrier to capture without light. Any error in HSE06's gap passes into these energies. Stiff modes rule the phonons' mean energy, so the Huang–Rhys factor is a lower bound. The hole is taken from its band's edge, though by this method it first traps itself in this crystal, by 1.99 eV, which would lower the zero-phonon line by as much. In our tests in GaN, this method's emission peaks were 0.15 to 0.9 eV too low.", "F₂ is taken as no richer than at 1000 K and 1 bar, and all else is at 0 K. With the Fermi level near enough to the valence-band top, or less than 1.71 eV below the conduction-band bottom, its energy is below zero, so it would form until it had pushed the Fermi level back.", "The size correction reaches 2.4 eV, so the energy at a charge of +3 is less sure. By this method, the last hole at a charge of +3 is bound hardly more deeply, if at all, than one that traps itself in the perfect crystal, which gains 1.99 eV with its self-interaction avoided. So it may belong or pass to the host, and that charge may not be stable. No charge more positive than +3 was calculated, though it may reach one, so a level may be missing, and the formation energy too high. Only the nearest neighbours are listed, so longer bonds may be left out. HSE06 often makes so wide a gap too narrow, by a few tenths of an eV or, in the widest, by over 2 eV, so levels may lie further from one edge or both than is given, and one just inside the true gap may be missed. The edges' error also passes into the formation energies of charged states, and of those with a shallow or localised carrier.", "With two or more holes, this defect may have a lower structure than the search found, since the atoms around it can then bond or move in more ways than were tried. So the values that this is likeliest to change aren't given, and the others are for the structures that were found."]}, "run_times": {"this_property": ["Our DFT code, r²SCAN single point (56 atoms, 18 k-points): 13 s on 16 vCPUs (Intel Xeon).", "Our DFT code, HSE06 single point with band energies (56 atoms, 8 k-points, bands at 2 k-points): 1.7 min on 32 vCPUs (AMD EPYC).", "Our DFT code, r²SCAN single point with band energies (56 atoms, 36 k-points, bands at 4 k-points): 33 s on 16 vCPUs (Intel Xeon).", "Our DFT code, r²SCAN DFPT Γ-point phonons, permittivity and Born charges with their ground state (56 atoms, 18 k-points, further k-points of its own for the field's response): 5.7 min on 16 vCPUs (Intel Xeon).", "pydefect, finite-size charge corrections, 20 runs: 2 to 3 s each on 4 vCPUs, summing to 41 s.", "Our DFT code, r²SCAN single point, 6 runs (112 atoms, 1 k-point): from 50 s (charged cell) to 2.5 min (spin-polarised, charged cell) on 4 vCPUs (Intel Xeon), summing to 8.7 min.", "Its runs, timed or not, include those on the perfect crystal, and any on an element, but not those behind its hull of competing phases."]}}